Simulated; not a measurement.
{"formula": "Ba4Mg3Ga2", "space_group": "C2/m", "property": "Bader charges", "method": {"name": "r²SCAN, with Bader's analysis of the density", "program": "our DFT code", "known_error": "In our tests on over 100 crystals, our DFT code's and VASP's mean charges of an element differed by 0.01 e in the median, and by about 0.3 e at most, in perchlorates, where our DFT code's match a calculation with all the electrons."}, "notes": ["Sites are numbered by element in the order of the structure's list, and are given only where an element's atoms differ by 0.05 e or more.", "A Bader charge is not an oxidation state: in a salt it's usually smaller, and in an alloy it also counts how the atoms share the space.", "Our own script averages the atoms' charges, and gives any maximum of the density on a bond between two like atoms of a non-metal or metalloid to those atoms.", "Electrons between the atoms, as in an electride, count as an atom's unless the density has a maximum there."], "caution": "The crystal's structure or ground state is in some doubt; see the notes after the results.", "structure": {"cell": {"a": 17.965, "b": 4.764, "c": 8.009, "beta": 107.06}, "sites": [["Ba", "4i", 0.2304, 0, 0.1881], ["Ba", "4i", 0.4191, 0, 0.633], ["Mg", "2a", 0, 0, 0], ["Mg", "4i", 0.0861, 0, 0.7282], ["Ga", "4i", 0.4026, 0, 0.0544]], "relaxed_in": "r²SCAN", "starting_structure": "a calculated one from the Alexandria database"}, "values": {"mean_charges_e": {"Ba": 0.9, "Mg": 0.31, "Ga": -2.26}, "charges_of_unlike_sites_e": {"Mg1": 0.85, "Mg2": 0.04}, "mean_basin_volumes_Å3": {"Ba": 37.8, "Mg": 27.6, "Ga": 46.8}}, "ground_state": {"method": "r²SCAN", "program": "our DFT code", "energy_above_hull_meV_per_atom": 69, "magnetic_order": "ferromagnetic", "kind_of_order_is_decided_in_this_method": false}, "notes_on_the_results": {"notes": ["The remaining notes are on the crystal's structure and ground state.", "The magnetic order is undecided, since no order with opposed spins was tried. DFT often gives a metal weak moments that the real one lacks, so this one's may not be real."]}, "run_times": {"this_property": ["Our DFT code, r²SCAN single point with Bader charges, 2 runs (9 atoms, 288 k-points, spin-polarised): 89 s to 2.3 min each on 16 vCPUs (AMD EPYC)."]}}